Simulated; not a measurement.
{"formula": "Sc5InSi2", "space_group": "I4/mcm", "property": "magnetic moments under pressure", "method": {"name": "r²SCAN, from cells of slightly less and more volume with the shape and atoms relaxed, at 0 K", "program": "dft", "known_error": "In our tests of r²SCAN on three strongly magnetic metals, the net moment's fall with pressure was within 12% of the measured one in two of them, but three times too small in YFe₂, and in 29 crystals whose d ln m/d ln V was 1 or more, another meta-GGA found no magnetic order in half, and typically differed by a factor of two in the rest."}, "caution": "The crystal's structure or ground state is in some doubt; see the notes after the results.", "structure": {"cell": {"a": 7.207, "c": 12.987}, "sites": [["Sc", "4c", 0, 0, 0], ["Sc", "16l", 0.1648, 0.6648, 0.1387], ["In", "4a", 0, 0, 0.25], ["Si", "8h", 0.3684, 0.8684, 0]], "relaxed_in": "r²SCAN", "starting_structure": "a calculated one from the Alexandria database"}, "values": {"log_moment_slope_with_log_volume": 1.88, "hydrostatic_bulk_modulus_GPa": 78.3}, "ground_state": {"method": "r²SCAN", "program": "dft", "energy_above_hull_meV_per_atom": 22, "magnetic_order": "ferromagnetic", "kind_of_order_is_decided_in_this_method": false}, "notes_on_the_results": {"notes": ["With 2% less and more volume (steps of 0.02 in ln V), and the shape and atoms relaxed, in the same magnetic order, the pressure changes by +1.63 and −1.50 GPa, which is a bulk modulus of 78.3 GPa. Each 1% of volume changes a by 0.30% and c by 0.39%.", "The integral of the spin density's size, which is 0.11 μB per atom, changes by −3.55% when squeezed and by +3.97% when stretched, so d ln m/d ln V is 1.88. The net moment changes by −0.028 and +0.030 μB per formula unit.", "The remaining notes are on the crystal's structure and ground state.", "The magnetic order is undecided, since the lowest states are too close to rank with confidence. DFT often gives a metal weak moments that the real one lacks, so this one's may not be real."]}, "run_times": {"this_property": ["r²SCAN relaxation in a fixed cell, 5 runs (16 atoms, 245 k-points, spin-polarised): from 27 s (1 step) to 63 s (4 steps) on 16 vCPUs (AMD EPYC), summing to 3.4 min."]}}